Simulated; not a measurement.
{"formula": "YMg2Co9", "space_group": "R-3m", "property": "magnetocrystalline anisotropy and orbital moments", "method": {"name": "r²SCAN with spin–orbit coupling, in the projected form, by second variation, summed by tetrahedra, without the spins' canting", "program": "dft", "known_error": "On 20 ferromagnetic metals in our tests, given their measured structures and orders, it had the measured easy direction for 16 and the anisotropy constant within a factor of two for 10, but another order can reverse its sign. r²SCAN has no unique form for spins that can tilt. On 60 random magnets with small cells, in the DFT code but with smearing, older PAW data and coarser k-meshes, the spin–orbit part in its multicollinear form, which we trust less, differed from the projected form's by a median of 21%, and had the other sign for 6."}, "notes": ["The anisotropy field is 2K/M, the magnetic hardness is √(K/μ₀M²), and the bound on the energy product is for a coercivity as large as that field.", "The anisotropy is for 0 K, and includes the dipolar energy. We haven't tested the orbital moments against measurements.", "An element's sites are numbered as they come in the structure.", "The remaining notes are on the crystal's structure and ground state.", "r²SCAN puts the magnetic metals Cr, Fe and Co too low in energy beside many of their compounds, so one that has been made can seem unstable, most of all where that element is among its competing phases.", "r²SCAN can give a metal moments that are too large, or that the real one lacks, and can choose the wrong order."], "caution": "The crystal's structure or ground state is in some doubt; see the notes after the results.", "structure": {"cell": {"a": 4.909, "c": 23.3}, "sites": [["Y", "3a", 0, 0, 0], ["Mg", "6c", 0, 0, 0.145], ["Co", "3b", 0, 0, 0.5], ["Co", "6c", 0, 0, 0.3338], ["Co", "18h", 0.1651, 0.8349, 0.2491]], "relaxed_in": "r²SCAN", "starting_structure": "a calculated one from the Alexandria database"}, "values": {"anisotropy_constant_MJ_per_m3": 2.45, "anisotropy_energy_meV_per_magnetic_atom": 0.28, "easy_axis": "[−0.04 0.04 1]", "hard_axis": "[1 −1 0.01]", "direction_is_clear_of_the_k_point_error": true, "anisotropy_field_T": 6.0, "magnetic_hardness_parameter": 1.71, "bound_on_the_energy_product_kJ_per_m3": 208, "spin_magnetisation_T": 1.02, "orbital_moments_μB": {"spins along [−0.04 0.04 1]": {"Y": -0.032, "Co1": 0.073, "Co2": 0.115, "Co3": 0.098}, "spins along [110]": {"Y": -0.018, "Co1": 0.068, "Co2": 0.077, "Co3": 0.088}}}, "ground_state": {"method": "r²SCAN", "program": "dft", "energy_above_hull_meV_per_atom": 23, "magnetic_order": "ferromagnetic"}, "notes_on_the_results": {"notes": ["Spin–orbit coupling is added to the collinear state by second variation. In r²SCAN the spin moments within atomic spheres are Y −0.24, Mg −0.10, Co1 1.82, Co2 1.84, Co3 1.81 μB.", "The easiest direction is [−0.04 0.04 1]. Spins along [110] cost 0.275 meV per magnetic atom more, and along [1 −1 0.01], the hardest, 0.288. The barrier between the first two is K = 2.45 MJ/m³, to within about 0.08 from the k-points and how they are summed. The order has less symmetry than the crystal, and these directions are for one of its domains.", "In meV per magnetic atom, the energy along [110] less that along [−0.04 0.04 1] is made of +0.249 from spin–orbit coupling in second variation with smearing, +0.018 from removing the smearing and +0.009 from the dipolar fields between the atoms (without a sample's shape). Half the change in each element's spin–orbit energy is Y +0.010, Mg +0.000, Co +0.234. That splits what two elements cause together equally between them, and would add up to the first part if second order were exact.", "Orbital moments are means over a site's atoms, projected on orthogonalised (Löwdin) atomic orbitals, in second variation, and positive where parallel to the atom's spin.", "The dipolar part is summed over the spin density of the run without spin–orbit coupling. It leaves out each atom's field on itself, taking an atom to be all the points that lie nearest to it. With touching spheres as the atoms, it would be +0.010 meV per magnetic atom, in place of +0.009.", "In its projected form, r²SCAN sees the spin density only along the direction that is being tested, so a tilt of the spins away from that direction has no exchange field. Symmetry lets the spins cant when they lie along some of these directions. The projected form leaves out the energy of that canting, which can exceed the whole anisotropy, and reverse its sign.", "The finest k-mesh has 2,048 points. The directions' energies are summed on it by tetrahedra, which have no smearing but converge more slowly with the k-mesh. The density, the spin and orbital moments and the elements' shares have a Gaussian smearing of 0.1 eV. The PAW data and the cutoff, of 561 eV, are the defaults of the DFT code.", "The remaining notes are on the crystal's structure and ground state.", "In its magnetic order, a distortion strains the crystal by up to 0.7%, which is averaged out in the structure that is given."]}, "run_times": {"this_property": ["r²SCAN single point (12 atoms, 256 k-points, spin-polarised): 40 s on 8 vCPUs (Intel Xeon).", "NumPy and SciPy, dipolar sum over the spin density: 5 s on 8 vCPUs (Intel Xeon).", "r²SCAN single point with force-theorem magnetic anisotropy, continued from the converged state (12 atoms, 256 k-points, 2,048-point k-mesh for the non-self-consistent bands, spin-polarised): 5.8 min on 8 vCPUs (Intel Xeon).", "Together these used 52 vCPU-minutes."]}}